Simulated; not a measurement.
{"formula": "Zr6Nb2O17", "space_group": "C2", "property": "band gap", "method": {"name": "HSE06, without phonons or spin–orbit coupling, but for the values that name the coupling", "program": "dft"}, "notes": ["HSE06's band edges were sought on its k-mesh, at points where the ground state's bands lie at or near their edges, and where its own levels pointed to a narrower gap. So a place that symmetry doesn't fix is usually taken from those bands, and is only rough.", "Coordinates of k are in the reciprocal axes of the conventional cell."], "structure": {"cell": {"a": 41.522, "b": 5.25, "c": 4.98, "beta": 95.91}, "sites": [["Zr", "2a", 0, 0.0031, 0], ["Zr", "2b", 0, 0.5, 0.5], ["Zr", "4c", 0.0648, 0.1277, 0.5385], ["Zr", "4c", 0.1271, 0.1965, 0.1274], ["Zr", "4c", 0.1275, 0.6921, 0.6042], ["Zr", "4c", 0.1903, 0.619, 0.19], ["Zr", "4c", 0.2484, 0.6994, 0.7353], ["Nb", "4c", 0.0653, 0.6298, 0.0794], ["Nb", "4c", 0.1877, 0.123, 0.652], ["O", "4c", 0.0233, 0.1755, 0.714], ["O", "4c", 0.0261, 0.6708, 0.8329], ["O", "4c", 0.0355, 0.3503, 0.2539], ["O", "4c", 0.0353, 0.8379, 0.3024], ["O", "4c", 0.083, 0.3192, 0.8979], ["O", "4c", 0.0843, 0.8054, 0.782], ["O", "4c", 0.0955, 0.4299, 0.3828], ["O", "4c", 0.0953, 0.9146, 0.2876], ["O", "4c", 0.1412, 0.0484, 0.7807], ["O", "4c", 0.1426, 0.5429, 0.9688], ["O", "4c", 0.1583, 0.3898, 0.4426], ["O", "4c", 0.1586, 0.8987, 0.3482], ["O", "4c", 0.1957, 0.257, 0.0025], ["O", "4c", 0.1969, 0.787, 0.8265], ["O", "4c", 0.2178, 0.3982, 0.5193], ["O", "4c", 0.2192, 0.9241, 0.4155], ["O", "4c", 0.244, 0.5597, 0.1065]], "relaxed_in": "r²SCAN", "starting_structure": "a calculated one from the Materials Project"}, "values": {"band_gap_eV": 4.46, "gap_type": "indirect", "valence_top_at": "Γ", "conduction_bottom_at": "near k = (0.17, 0.13, −0.5)", "least_direct_gap_eV": 4.55, "least_direct_gap_at": "Γ", "band_gap_with_spin_orbit_eV": 4.46}, "ground_state": {"method": "r²SCAN", "program": "dft", "energy_above_hull_meV_per_atom": 20, "band_gap_eV": 3.38, "magnetic_order": "none"}, "notes_on_the_results": {"notes": ["Spin–orbit coupling doesn't change the gap in r²SCAN on this structure, and so is taken not to change HSE06's."], "on_the_method": {"known_error": "In our tests on 35 oxides of early transition metals to which it gave over 4 eV, HSE06's gap was always wider than the measured one, mostly an edge of absorption, by 1.0 eV on average."}}, "run_times": {"this_property": ["HSE06 single point with band energies (50 atoms, 20 k-points, bands at 7 k-points): 2.7 min on 32 vCPUs (AMD EPYC).", "r²SCAN+SOC single point with band energies (50 atoms, 25 k-points, with a search for the band edges over many further k-points): 4.7 min on 16 vCPUs (AMD EPYC).", "Together these used 2.7 vCPU-hours.", "Of these, the runs added for a study of the band edges with spin–orbit coupling (methods run: r²SCAN+SOC) used 76 vCPU-minutes.", "A calculation may also rest on runs that weren't added for it."]}}